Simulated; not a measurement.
{"formula": "W10O29", "space_group": "P2/m", "property": "relaxed structure and ground state", "method": {"name": "r²SCAN+D4", "program": "dft", "in_general": "The crystal is relaxed with density functional theory in a plane-wave PAW code, using r²SCAN+D4, with spin. That is r²SCAN, a meta-GGA functional, with the D4 correction for dispersion forces. DFT starts from a learned potential's guess (PET-MAD or PET-OMat) where that lies near the starting structure, and from the starting structure too where the guess goes far. A few collinear magnetic orders are tried wherever a moment survives, and the relaxation keeps the starting symmetry unless such an order lowers it. All this is at 0 K, for perfectly ordered crystals, without zero-point energy, spin–orbit coupling or a Hubbard U. D4 adds an attraction between pairs of atoms, whose strength goes by their elements, their numbers of neighbours and their estimated charges, and a term for triples. For many elements the pairs' strength can change abruptly with the number of neighbours, which put steps of up to 40 meV per atom in the energies of their measured crystals as we scaled the cells. Such steps turned up with Be, Na, Mg, K, Ca, Cr, Mn, Fe, Co, Ni, Rb, Sr, Tc, Ru, Pd, In, Sn, Cs, Ba, Eu, Re, Os, Tl and Pb, though seldom with some of them. Smaller ones, of up to about 7 meV per atom, also turned up with some of the other elements, most often Mo and W."}, "structure": {"cell": {"a": 12.051, "b": 3.773, "c": 23.663, "beta": 94.39}, "sites": [["W", "2m", 0.0167, 0, 0.8237], ["W", "2m", 0.1134, 0, 0.3292], ["W", "2m", 0.1441, 0, 0.9737], ["W", "2m", 0.1766, 0, 0.6194], ["W", "2m", 0.2339, 0, 0.4857], ["W", "2m", 0.2725, 0, 0.1232], ["W", "2m", 0.308, 0, 0.7733], ["W", "2m", 0.3998, 0, 0.2756], ["W", "2m", 0.4353, 0, 0.9253], ["W", "2m", 0.4747, 0, 0.5682], ["O", "1a", 0, 0, 0], ["O", "1d", 0.5, 0, 0], ["O", "2m", 0.0357, 0, 0.6388], ["O", "2m", 0.0513, 0, 0.2589], ["O", "2m", 0.083, 0, 0.8955], ["O", "2m", 0.1236, 0, 0.532], ["O", "2m", 0.1255, 0, 0.1537], ["O", "2m", 0.1621, 0, 0.7905], ["O", "2m", 0.1701, 0, 0.4163], ["O", "2m", 0.2091, 0, 0.0506], ["O", "2m", 0.2515, 0, 0.6867], ["O", "2m", 0.2589, 0, 0.3126], ["O", "2m", 0.2915, 0, 0.9486], ["O", "2m", 0.3202, 0, 0.5742], ["O", "2m", 0.3337, 0, 0.2062], ["O", "2m", 0.3696, 0, 0.8449], ["O", "2m", 0.4011, 0, 0.4791], ["O", "2m", 0.4175, 0, 0.1032], ["O", "2m", 0.4556, 0, 0.7429], ["O", "2m", 0.4671, 0, 0.3621], ["O", "2n", 0.019, 0.5, 0.8181], ["O", "2n", 0.113, 0.5, 0.3381], ["O", "2n", 0.1448, 0.5, 0.9732], ["O", "2n", 0.1798, 0.5, 0.6105], ["O", "2n", 0.253, 0.5, 0.4886], ["O", "2n", 0.2707, 0.5, 0.1282], ["O", "2n", 0.3086, 0.5, 0.766], ["O", "2n", 0.4012, 0.5, 0.2845], ["O", "2n", 0.4372, 0.5, 0.9226], ["O", "2n", 0.4733, 0.5, 0.5619]], "relaxed_in": "r²SCAN+D4", "starting_structure": "a measured one from the Crystallography Open Database", "before_relaxation": {"space_group": "P2/m", "cell": {"a": 12.1, "b": 3.78, "c": 23.4, "beta": 95}, "sites": [["W", "2m", 0.019, 0, 0.822], ["W", "2m", 0.11, 0, 0.331], ["W", "2m", 0.147, 0, 0.974], ["W", "2m", 0.178, 0, 0.618], ["W", "2m", 0.24, 0, 0.483], ["W", "2m", 0.273, 0, 0.128], ["W", "2m", 0.308, 0, 0.771], ["W", "2m", 0.403, 0, 0.28], ["W", "2m", 0.437, 0, 0.923], ["W", "2m", 0.47, 0, 0.568], ["O", "1a", 0, 0, 0], ["O", "1d", 0.5, 0, 0], ["O", "2m", 0.034, 0, 0.643], ["O", "2m", 0.046, 0, 0.255], ["O", "2m", 0.083, 0, 0.898], ["O", "2m", 0.105, 0, 0.525], ["O", "2m", 0.127, 0, 0.153], ["O", "2m", 0.163, 0, 0.796], ["O", "2m", 0.175, 0, 0.407], ["O", "2m", 0.21, 0, 0.051], ["O", "2m", 0.243, 0, 0.694], ["O", "2m", 0.257, 0, 0.306], ["O", "2m", 0.292, 0, 0.948], ["O", "2m", 0.313, 0, 0.578], ["O", "2m", 0.338, 0, 0.204], ["O", "2m", 0.372, 0, 0.847], ["O", "2m", 0.4, 0, 0.474], ["O", "2m", 0.418, 0, 0.103], ["O", "2m", 0.452, 0, 0.745], ["O", "2m", 0.467, 0, 0.356], ["O", "2n", 0.019, 0.5, 0.822], ["O", "2n", 0.11, 0.5, 0.331], ["O", "2n", 0.147, 0.5, 0.974], ["O", "2n", 0.178, 0.5, 0.618], ["O", "2n", 0.24, 0.5, 0.483], ["O", "2n", 0.273, 0.5, 0.128], ["O", "2n", 0.308, 0.5, 0.771], ["O", "2n", 0.403, 0.5, 0.28], ["O", "2n", 0.437, 0.5, 0.923], ["O", "2n", 0.47, 0.5, 0.568]]}}, "values": {"volume_Å3_per_atom": 13.75, "density_g_per_cm3": 7.13, "formation_energy_eV_per_atom": -2.329, "band_gap_eV": 0.0, "magnetic_order": "none"}, "measured": ["Measured at an unlisted temperature: a = 12.100 Å, b = 3.780 Å, c = 23.400 Å and β = 95.00° (Arkiv foer Kemi 1, 513, 1949; COD 1538317). The relaxed volume is 0.6% larger. In the measured cell, the relaxed fractional coordinates put every atom within 0.27 Å of its measured place. One W atom's nearest neighbours in the measured crystal include O at 1.88 Å, and in the relaxed one those two lie 2.14 Å apart."], "notes_on_the_results": {"notes": ["Relaxed W₁₀O₂₉: space group P2/m, 78 atoms in the primitive cell, 13.75 Å³ per atom, 7.13 g/cm³", "Neighbours: W1, W2, W3, W4, W6, W7, W8 and W9 have 6 O at 1.77 to 2.14 Å [WO₆ octahedron, uneven bonds, angles 73 to 101°]. W5 has 6 O at 1.76 to 2.27 Å [WO₆ octahedron, uneven bonds, angles 72 to 107°]. W10 has 6 O (5 at 1.74 to 1.94 and 1 at 2.22 Å) [WO₆ octahedron, uneven bonds, angles 74 to 106°]. O1, O2, O3, O5, O7, O8, O10, O12, O13, O16, O18, O19, O21, O22, O23, O24, O25, O26, O27, O28, O29 and O30 have 2 W at 1.79 to 2.01 Å (166 to 180° apart). O4, O9, O11, O15 and O20 have 2 W (1 at 1.74 to 1.77 and 1 at 2.04 to 2.14 Å) (168 to 179° apart). O6 has 2 W at 1.79 and 2.12 Å (115° apart). O14 and O17 have 3 W at 1.88 to 2.27 Å. The shortest W–W distance is 3.29 Å.", "DFT ends in this structure both from the starting structure and from a learned potential's guess.", "Formation energy: −2.329 eV per atom, from bcc W (space group Im-3m) and O₂ molecules.", "Magnetism: no moments. No lower state came from starting with parallel or opposed spins.", "Band gap (r²SCAN+D4): none, so it is a metal. Its Fermi level lies about 0.6 eV above a gap of about 1.2 eV, with 4 electrons between them for every 78 atoms. The density of states at the Fermi level, averaged over about 0.1 eV, is 0.10 per eV per atom."]}, "run_times": {"this_calculation": ["The learned potential PET-MAD, first guess at the structure, which DFT may not use (78 atoms): 38 s on 4 vCPUs (AMD EPYC).", "r²SCAN+D4 single point, 30 runs: from 17 s (78 atoms, 30 k-points, light settings) to 12 min (156 atoms, 60 k-points, spin-polarised) on 16 vCPUs, summing to 44 min.", "r²SCAN+D4 relaxation, 2 runs (78 atoms): 44 s (21 k-points, 8 steps) and 2.0 min (42 k-points, 13 steps) on 16 vCPUs (AMD EPYC).", "r²SCAN+D4 single point with band energies (78 atoms, 48 k-points, bands at 98 k-points): 2.4 min on 16 vCPUs (AMD EPYC).", "Together these used 13 vCPU-hours."]}}